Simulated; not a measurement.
{"formula": "Ac2NiO4", "space_group": "I4/mmm", "property": "orbital make-up of the electronic states", "method": {"name": "r²SCAN+U (U = 2.4 eV on Ni), with Löwdin's projections of the states", "program": "our DFT code", "known_error": "In our tests on eleven compounds of Cr to Ni, VASP's U, which acts on other orbitals than our DFT code's, gave the d states 1 to 9 points more of the valence edge, in one made the lowest empty state another band's, and moved the d states' centre up by up to 0.4 eV and the anion's p down by up to 0.6 in the five where those were compared, while another choice of orbitals often changes a share by 10 to 60% of itself."}, "notes": ["Our DFT code projects the states on free atoms' orbitals, made orthogonal by Löwdin's method, and our own script averages over energy, so counts and shares are approximate.", "A shell's centre is the mean energy of the middle 80% of its filled states, over all its element's atoms, and its marks are the means around their 10% and 90% points. Its count includes its share of the bonds, so a formally empty shell has one too.", "What a shell has below the lowest energy that is counted, as in the 2s bands of N, O and F, is left out, so its count can be short.", "Energies are from the valence-band top, and states are counted down to −12 eV. A shell may have gaps between its marks, so its centre is a mean and needn't be a level. Weight in a distant band can pull a mark far out, and the centre too.", "The U lowers the filled states of the shell that it acts on and raises the empty ones, so these figures depend on its size.", "The shares of the highest filled and the lowest empty state are means over any states that are degenerate with them. Those within 0.3 eV can differ, since a flatter band nearby can outweigh that state.", "The rest of the states lies in shells that aren't named, such as most elements' outer s, or in no orbital, as between the atoms. Most metals' empty p shells aren't projected on, so their neighbours' counts and shares take in part of that weight.", "The d shell of Ac is wide enough to take in part of the neighbours' states, so its weight in the filled states can be too high.", "The f shell of Ac is empty in the free atom, so its count is mixed in from other states, and its weight in the filled states depends much on the projection.", "r²SCAN puts the empty f levels of Ac too low, so their share of the lowest empty states can be too high.", "The values leave out spin–orbit coupling.", "The remaining notes are on the crystal's structure and ground state.", "In our tests on oxides of divalent Mn or Ni, the gap in r²SCAN with a U was mostly too narrow, by up to 1.8 eV.", "r²SCAN+U can choose the wrong magnetic order, or give one to a crystal that really has none."], "values": {"filled_shells": {"Ni 3d": {"electrons_per_atom": 8.2, "centre_eV": -2.81, "lower_mark_eV": -5.2, "upper_mark_eV": -0.8}, "Ac 6d": {"electrons_per_atom": 1.1, "centre_eV": -3.07, "lower_mark_eV": -4.7, "upper_mark_eV": -1.6}, "Ac 5f": {"electrons_per_atom": 0.4, "centre_eV": -2.62, "lower_mark_eV": -4.8, "upper_mark_eV": -1.3}, "O 2p": {"electrons_per_atom": 4.8, "centre_eV": -2.57, "lower_mark_eV": -4.7, "upper_mark_eV": -1.0}}, "shares_within_0.3_eV_of_the_valence_band_top_percent": {"O 2p": 62, "Ni 3d": 33, "Ac 5f": 1, "the rest": 4}, "shares_within_0.3_eV_of_the_conduction_band_bottom_percent": {"Ac 6d": 81, "Ac 5f": 14, "O 2p": 1, "the rest": 3}, "shares_of_the_highest_filled_state_percent": {"O 2p": 67, "Ni 3d": 29, "Ac 5f": 1, "the rest": 3}, "shares_of_the_lowest_empty_state_percent": {"Ac 6d": 85, "Ac 5f": 12, "the rest": 3}}, "structure": {"cell": {"a": 3.947, "c": 13.11}, "sites": [["Ni", "2a", 0, 0, 0], ["Ac", "4e", 0, 0, 0.3643], ["O", "4c", 0, 0.5, 0], ["O", "4e", 0, 0, 0.1737]], "relaxed_in": "r²SCAN+U (U = 2.4 eV on Ni)", "starting_structure": "a calculated one from the Alexandria database"}, "ground_state": {"method": "r²SCAN+U", "program": "our DFT code", "energy_above_hull_meV_per_atom": 0, "magnetic_order": "antiferromagnetic"}, "run_times": {"this_property": ["Our DFT code, r²SCAN+U single point with density of states (14 atoms, 5×5×5 k-mesh, 1,210-point k-mesh for the density of states, spin-polarised): 41 s on 16 vCPUs (AMD EPYC)."]}}